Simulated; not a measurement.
{"formula": "TiIr4Zn3", "space_group": "I4/mmm", "property": "electric field gradients and quadrupole couplings", "method": {"name": "r²SCAN", "program": "dft", "known_error": "These runs use's own PAW data, which differ from the ground state's."}, "notes": ["The gradients are for atoms at rest. Vzz is the tensor's principal value of largest size. A coupling is the size of eQVzz/h, for the isotope's tabulated quadrupole moment Q (Stone, IAEA, INDC(NDS)-0833, 2021). A site's number counts its element's sites in the structure's order.", "Spin–orbit coupling is left out, which can move the gradients at and beside Ir. In our tests it moved some heavy elements' by next to nothing, and Bi's in Bi₂Se₃ by over half."], "caution": "Some of these results are doubtful; see the notes after them.", "values": {"sites": {"Ti": {"Vzz_1e21_V_per_m2": -0.8, "asymmetry": 0.0, "isotope": "49Ti", "quadrupole_coupling_size_MHz": 4.78, "highest_NQR_line_MHz": 1.02}, "Ir": {"Vzz_1e21_V_per_m2": -2.48, "asymmetry": 0.28, "Vzz_axis": "at right angles to c", "isotope": "191Ir", "quadrupole_coupling_size_MHz": 48.8, "highest_NQR_line_MHz": 24.7}, "Zn1": {"Vzz_1e21_V_per_m2": 0.35, "asymmetry": 0.0, "isotope": "67Zn", "quadrupole_coupling_size_MHz": 1.02, "highest_NQR_line_MHz": 0.307}, "Zn2": {"Vzz_1e21_V_per_m2": 0.0}}}, "structure": {"cell": {"a": 4.276, "c": 12.051}, "sites": [["Ti", "2a", 0, 0, 0], ["Ir", "8g", 0, 0.5, 0.1268], ["Zn", "2b", 0, 0, 0.5], ["Zn", "4e", 0, 0, 0.2513]], "relaxed_in": "r²SCAN", "starting_structure": "a calculated one from the Alexandria database"}, "ground_state": {"method": "r²SCAN", "program": "dft", "energy_above_hull_meV_per_atom": 31, "magnetic_order": "none"}, "notes_on_the_results": {"notes": ["At Ir, a coarser mesh of k-points changes the gradient by 8%.", "By Löwdin's projections in the DFT code, Ir's d orbitals hold 8.31 electrons, and dxy + dx²−y² − (dxz + dyz)/2 − dz² is −0.07, with z along the axis of Vzz. These counts move charge from anions to cations, so they compare only between sites with like neighbours, and to about 0.03 electron. A positive imbalance makes Vzz more positive, but uneven p orbitals, which aren't counted, often outweigh it.", "At Zn2, Vzz is under 0.005 in size, and is counted as zero.", "The gradient at Ir is less sure than the known error says.", "At Ti and Zn1, a coarser mesh of k-points may change the gradient by up to a quarter, or by 0.04 × 10²¹ V/m² where it is small."]}, "run_times": {"this_property": ["r²SCAN single point with electric field gradients (8 atoms, 4,000 k-points): 26 s on 4 vCPUs (AMD EPYC).", "r²SCAN single point with electric field gradients on a coarser k-mesh as a check (8 atoms, 1,728 k-points): 29 s on 4 vCPUs (Intel Xeon).", "r²SCAN single point (8 atoms, 800 k-points): 24 s on 4 vCPUs (AMD EPYC).", "Together these used 5.3 vCPU-minutes."]}}